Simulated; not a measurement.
{"formula": "Li3MnV4O12", "space_group": "P1", "property": "magnetic ground state among collinear orders", "method": {"name": "r²SCAN+U (U = 1.7 eV on Mn and 1 eV on V)", "program": "dft", "known_error": "On oxides and halides with a U in our tests, it told rightly whether a magnet has a net moment or is an antiferromagnet in 158 of 184, missed measured ordered moments by 0.3 μB on average, and gave an order to 10 of 11 that really have none. Its competing phases and elements may have used any of our builds. Put on one zero, their energies agreed within 0.13 meV per atom in nine of ten, but about one magnetic run in fifty ended in another state."}, "notes": ["The moments are spins alone, and a site's is that within a sphere whose radius is about 0.4 of its atom's shortest bond.", "A label such as V1 counts that element's sites, in the structure's order.", "In our tests on oxides, the gap in r²SCAN with a U missed measured ones by 0.5 eV on average, and was about as often too wide as too narrow."], "caution": "Some of these results are doubtful; see the notes after them.", "structure": {"cell": {"a": 5.61, "b": 6.876, "c": 6.822, "alpha": 86.27, "beta": 74.87, "gamma": 74.89}, "sites": [["Li", "1a", 0, 0, 0], ["Li", "1a", 0.0249, 0.6672, 0.327], ["Li", "1a", 0.5284, 0.0974, 0.8804], ["Mn", "1a", 0.5104, 0.7924, 0.2068], ["V", "1a", 0.032, 0.4795, 0.8946], ["V", "1a", 0.4943, 0.2806, 0.3083], ["V", "1a", 0.5302, 0.6658, 0.7159], ["V", "1a", 0.9947, 0.1029, 0.5095], ["O", "1a", 0.1194, 0.9175, 0.3282], ["O", "1a", 0.1423, 0.2559, 0.9834], ["O", "1a", 0.2358, 0.218, 0.5152], ["O", "1a", 0.2771, 0.5607, 0.7123], ["O", "1a", 0.3925, 0.5221, 0.2287], ["O", "1a", 0.4237, 0.8438, 0.8965], ["O", "1a", 0.6097, 0.0752, 0.1443], ["O", "1a", 0.6373, 0.7569, 0.4875], ["O", "1a", 0.7419, 0.2753, 0.4429], ["O", "1a", 0.7775, 0.4786, 0.7857], ["O", "1a", 0.8941, 0.0074, 0.7386], ["O", "1a", 0.9074, 0.6514, 0.0821]], "relaxed_in": "r²SCAN+U (U = 1.7 eV on Mn and 1 eV on V)", "starting_structure": "a calculated one from the Alexandria database"}, "values": {"magnetic_order": "ferromagnetic", "kind_of_order_is_decided_in_this_method": true, "net_moment_μB_per_formula_unit": 6.0, "magnetisation_T": 0.29, "site_moments_μB": {"Mn": 4.11, "V1": 0.08, "V2": 0.72, "V3": 0.09, "V4": 0.11, "O5": -0.03}, "list_of_orders": [{"order": "parallel spins", "energy_meV_per_magnetic_atom": 0}, {"order": "spins opposed in none of the Mn–V2 pairs at 3.44 Å, none at 3.56 Å, none of the Mn–Mn pairs at 5.61 Å and all of the Mn–V2 pairs at 6.80 Å", "energy_meV_per_magnetic_atom": 1.6}, {"order": "spins opposed in none of the Mn–V2 pairs at 3.44 Å, none at 3.56 Å, all of the Mn–Mn pairs at 5.61 Å and none of the Mn–V2 pairs at 6.80 Å", "energy_meV_per_magnetic_atom": 1.8}, {"order": "spins opposed in all of the Mn–V2 pairs at 3.44 Å, none at 3.56 Å, none of the Mn–Mn pairs at 5.61 Å and all of the Mn–V2 pairs at 6.80 Å", "energy_meV_per_magnetic_atom": 8.4}]}, "ground_state": {"method": "r²SCAN+U", "program": "dft", "energy_above_hull_meV_per_atom": 50}, "notes_on_the_results": {"notes": ["By their coarse meshes of k-points, the list's energies can be several meV off.", "This is the lowest state found from 18 collinear starts. The list's distances and energies, per magnetic atom, are from rougher runs with fewer k-points, on the structure relaxed from parallel spins. With the full k-points, and relaxed only where that promised a gain, the best other state lies 1.6 meV per magnetic atom higher. The list leaves out further states, from +2.8 up. The atoms that count as magnetic here are all of the Mn and 1/4 of the V.", "The electrons with a U may settle in several states, and this is the lowest that a search found in this cell."]}}